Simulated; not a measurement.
{"formula": "ZnC4N2S4O8F12", "space_group": "P2_1/c", "property": "band gap", "method": {"name": "HSE06, without phonons or spin–orbit coupling, but for the values that name the coupling", "program": "dft"}, "notes": ["Coordinates of k are in the reciprocal axes of the conventional cell."], "caution": "The crystal's structure or ground state is in some doubt; see the notes after the results.", "structure": {"cell": {"a": 11.306, "b": 5.009, "c": 15.969, "beta": 122.28}, "sites": [["Zn", "2a", 0, 0, 0], ["C", "4e", 0.1792, 0.0479, 0.7772], ["C", "4e", 0.3976, 0.0951, 0.5561], ["N", "4e", 0.2795, 0.0868, 0.6619], ["S", "4e", 0.14, 0.4973, 0.1494], ["S", "4e", 0.3096, 0.1989, 0.1033], ["O", "4e", 0.0182, 0.1706, 0.5862], ["O", "4e", 0.1128, 0.7176, 0.6326], ["O", "4e", 0.1817, 0.11, 0.0121], ["O", "4e", 0.4078, 0.0014, 0.1656], ["F", "4e", 0.0693, -0.0273, 0.7805], ["F", "4e", 0.2065, 0.1966, 0.3017], ["F", "4e", 0.2888, 0.6, 0.3386], ["F", "4e", 0.312, 0.595, 0.9967], ["F", "4e", 0.4306, 0.2438, 0.005], ["F", "4e", 0.5126, 0.511, 0.1306]], "relaxed_in": "r²SCAN+rVV10", "starting_structure": "a measured one from the Crystallography Open Database"}, "values": {"band_gap_eV": 7.63, "gap_type": "indirect, but nearly direct", "valence_top_at": "zone-boundary point k = (0.5, 0, 0)", "conduction_bottom_at": "Γ", "least_direct_gap_eV": 7.66, "least_direct_gap_at": "Γ", "band_gap_with_spin_orbit_eV": 7.63}, "ground_state": {"method": "r²SCAN+rVV10", "program": "dft", "energy_above_hull_meV_per_atom": 233, "band_gap_eV": 6.4, "magnetic_order": "none"}, "notes_on_the_results": {"notes": ["Spin–orbit coupling doesn't change the gap in r²SCAN on this structure, and so is taken not to change HSE06's.", "The remaining notes are on the crystal's structure and ground state.", "The crystal's relaxation moved far from the starting structure.", "Its volume ends 8% smaller than in the measured structure from which it began. The calculation leaves out thermal and zero-point expansion."], "on_the_method": {"known_error": "In our tests on 19 crystals other than halides to which it gave over 6 eV, HSE06 missed the measured gap, mostly an edge of absorption, by 0.65 eV on average, and was usually too narrow."}}, "run_times": {"this_property": ["HSE06 single point with band energies (62 atoms, 8 k-points, bands at 4 k-points): 71 s on 32 vCPUs (AMD EPYC).", "r²SCAN single point, 2 runs (62 atoms): 16 s (16 k-points) and 23 s (60 k-points) on 16 vCPUs (AMD EPYC).", "r²SCAN single point with band energies, 2 runs (62 atoms, 16 k-points): 21 s (bands at 18 k-points) and 47 s (bands at 44 k-points) on 16 vCPUs (AMD EPYC).", "r²SCAN+SOC single point with band energies (62 atoms, 16 k-points, with a search for the band edges over many further k-points): 1.9 min on 16 vCPUs (AMD EPYC).", "Together these used 96 vCPU-minutes.", "Of these, the runs added for a study of the band edges with spin–orbit coupling (methods run: r²SCAN, r²SCAN+SOC) used 58 vCPU-minutes.", "A calculation may also rest on runs that weren't added for it."]}}